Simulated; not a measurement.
{"formula": "Y3Ir2Ge2", "space_group": "Pbcm", "property": "Bader charges", "method": {"name": "r²SCAN, with Bader's analysis of the density", "program": "our DFT code", "known_error": "In our tests on over 100 crystals, our DFT code's and VASP's mean charges of an element differed by 0.01 e in the median, and by about 0.3 e at most, in perchlorates, where our DFT code's match a calculation with all the electrons."}, "notes": ["Sites are numbered by element in the order of the structure's list, and are given only where an element's atoms differ by 0.05 e or more.", "A Bader charge is not an oxidation state: in a salt it's usually smaller, and in an alloy it also counts how the atoms share the space.", "Our own script averages the atoms' charges, and gives any maximum of the density on a bond between two like atoms of a non-metal or metalloid to those atoms.", "Electrons between the atoms, as in an electride, count as an atom's unless the density has a maximum there.", "The values leave out spin–orbit coupling."], "caution": "The crystal's structure or ground state is in some doubt; see the notes after the results.", "structure": {"cell": {"a": 5.649, "b": 7.857, "c": 13.219}, "sites": [["Y", "4d", 0.1189, 0.2424, 0.25], ["Y", "8e", 0.3579, 0.6039, 0.103], ["Ir", "8e", 0.1492, 0.5291, 0.5898], ["Ge", "4c", 0.1116, 0.25, 0], ["Ge", "4d", 0.3714, 0.8887, 0.25]], "relaxed_in": "r²SCAN", "starting_structure": "a calculated one from the Alexandria database"}, "values": {"mean_charges_e": {"Y": 1.65, "Ir": -1.74, "Ge": -0.73}, "charges_of_unlike_sites_e": {"Ge1": -0.19, "Ge2": -1.26}, "mean_basin_volumes_Å3": {"Y": 16.1, "Ir": 26.7, "Ge": 22.5}}, "ground_state": {"method": "r²SCAN", "program": "our DFT code", "energy_above_hull_meV_per_atom": 0, "magnetic_order": "ferromagnetic", "kind_of_order_is_decided_in_this_method": false}, "notes_on_the_results": {"notes": ["The remaining notes are on the crystal's structure and ground state.", "The magnetic order is undecided, since a rougher run with opposed spins, which are slight within the atomic spheres, ended near or below parallel spins and wasn't followed up. DFT often gives a metal weak moments that the real one lacks, so this one's may not be real."]}, "run_times": {"this_property": ["Our DFT code, r²SCAN single point with Bader charges (28 atoms, 150 k-points, spin-polarised): 2.0 min on 16 vCPUs (Intel Xeon)."]}}